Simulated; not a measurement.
{"formula": "Na2H2P2O7·6H2O", "space_group": "C2/c", "property": "band gap under pressure", "method": {"name": "r²SCAN+rVV10, from cells of slightly less and more volume with the shape and atoms relaxed, at 0 K", "program": "dft", "known_error": "In our tests of r²SCAN on nine mostly stiff crystals without moments, the gap's dE/d ln V was on average 1.0 eV from the measured one and its dE/dP 7 meV per GPa, though a soft crystal's error per GPa can be many times that."}, "notes": ["Its molecules, chains or layers are only weakly bound to one another, so the modulus, and any slope per GPa, is rough.", "The remaining notes are on the crystal's structure and ground state.", "The gap in r²SCAN+rVV10 is typically 20 to 30% too narrow, by our tests."], "values": {"gap_slope_with_pressure_meV_per_GPa": 140, "gap_slope_with_log_volume_eV": -4.3, "least_direct_gap_slope_with_log_volume_eV": -4.3, "hydrostatic_bulk_modulus_GPa": 30.7}, "structure": {"cell": {"a": 13.879, "b": 6.814, "c": 13.159, "beta": 117.34}, "sites": [["Na", "8f", 0.237, 0.1194, 0.2307], ["H", "8f", -0.0029, 0.0127, 0.8861], ["H", "8f", 0.0304, 0.3134, 0.6564], ["H", "8f", 0.0564, 0.1688, 0.98], ["H", "8f", 0.16, 0.1196, 0.8776], ["H", "8f", 0.1782, 0.2315, 0.5553], ["H", "8f", 0.2126, 0.3771, 0.4025], ["H", "8f", 0.217, 0.4281, 0.0674], ["P", "8f", -0.003, 0.3685, 0.3606], ["O", "4e", 0, 0.2742, 0.25], ["O", "8f", 0.0379, 0.1362, 0.8997], ["O", "8f", 0.0622, 0.215, 0.1077], ["O", "8f", 0.074, 0.4414, 0.6848], ["O", "8f", 0.1106, 0.4175, 0.4477], ["O", "8f", 0.2223, 0.1166, 0.862], ["O", "8f", 0.229, 0.1493, 0.618]], "relaxed_in": "r²SCAN+rVV10", "starting_structure": "a calculated one from the Materials Project"}, "ground_state": {"method": "r²SCAN+rVV10", "program": "dft", "energy_above_hull_meV_per_atom": 3, "band_gap_eV": 6.02, "magnetic_order": "none"}, "notes_on_the_results": {"notes": ["With 2% less and more volume (steps of 0.02 in ln V), and the shape and atoms relaxed, the pressure changes by +0.65 and −0.58 GPa, which is a bulk modulus of 30.7 GPa. Each 1% of volume changes a by 0.27%, b by 0.32% and c by 0.43%, and the angles too.", "The r²SCAN+rVV10 gap changes by +86 meV when squeezed and by −85 meV when stretched, so dE/d ln V is −4.30 eV and dE/dP is 140.1 meV per GPa.", "The gap stays direct, so the least direct gap has nearly the same slope."]}, "run_times": {"this_property": ["r²SCAN+rVV10 relaxation in a fixed cell, 9 runs (62 atoms, 81 k-points): from 10 s (1 step) to 58 s (7 steps) on 16 vCPUs, summing to 5.3 min.", "r²SCAN+rVV10 single point with band energies, 3 runs (62 atoms, 25 k-points, bands at 32 k-points): 18 to 28 s each on 16 vCPUs (Intel Xeon), summing to 65 s.", "Together these used 1.7 vCPU-hours."]}}